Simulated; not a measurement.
{"formula": "Ta3Nb3Rh2", "space_group": "Pmm2", "property": "orbital make-up of the electronic states", "method": {"name": "r²SCAN, with Löwdin's projections of the states", "program": "our DFT code", "known_error": "In our tests on 61 crystals, our DFT code and VASP agreed within 0.05 eV on a centre and 1 point on a share nine times in ten, but another choice of orbitals often changes a share by 10 to 60% of itself, and typically moves a centre by 0.1 eV, or by 0.3 for an early metal's d and 0.7 for a metal's p."}, "notes": ["Our DFT code projects the states on free atoms' orbitals, made orthogonal by Löwdin's method, and our own script averages over energy, so counts and shares are approximate.", "A shell's centre is the mean energy of the middle 80% of its filled states, over all its element's atoms, and its marks are the means around their 10% and 90% points. Its count includes its share of the bonds, so a formally empty shell has one too.", "Energies are from the Fermi level, and states are counted down to −12 eV, or −17 for Ta 5d and Nb 4d. A shell may have gaps between its marks, so its centre is a mean and needn't be a level. Weight in a distant band can pull a mark far out, and the centre too.", "Densities of states are of both spins, and are converged to about 5%, except beside narrow peaks and in dips. Those at the Fermi level are averaged over about 0.1 eV, so beside a steep edge they take in its tail.", "The rest of the states lies in shells that aren't named, such as most elements' outer s, or in no orbital, as between the atoms. Most metals' empty p shells aren't projected on, so their neighbours' counts and shares take in part of that weight.", "These states are calculated without spin–orbit coupling, which would split Ta 5d."], "structure": {"cell": {"a": 5.114, "b": 5.172, "c": 5.146}, "sites": [["Ta", "1a", 0, 0, 0], ["Ta", "2h", 0.5, 0.2496, 0.2486], ["Nb", "1a", 0, 0, 0.4983], ["Nb", "2f", 0.2504, 0.5, 0.7494], ["Rh", "1b", 0, 0.5, 0.2473], ["Rh", "1c", 0.5, 0, 0.7511]], "relaxed_in": "r²SCAN", "starting_structure": "a calculated one from the Open Quantum Materials Database"}, "values": {"filled_shells": {"Ta 5d": {"electrons_per_atom": 3.9, "centre_eV": -2.37, "lower_mark_eV": -4.5, "upper_mark_eV": -0.7}, "Nb 4d": {"electrons_per_atom": 4.2, "centre_eV": -2.36, "lower_mark_eV": -4.6, "upper_mark_eV": -0.7}, "Rh 4d": {"electrons_per_atom": 8.1, "centre_eV": -3.33, "lower_mark_eV": -4.6, "upper_mark_eV": -1.5}}, "states_at_the_fermi_level_per_eV_per_atom": 0.46, "mean_states_per_eV_per_atom_in_ranges_from_the_fermi_level": {"−1.5 to 0 eV": 0.89, "−0.3 to 0 eV": 0.49, "0 to 0.3 eV": 0.67, "0 to 1.5 eV": 0.93}, "shares_at_the_fermi_level_percent": {"Nb 4d": 40, "Ta 5d": 32, "Rh 4d": 18, "the rest": 9}, "states_at_the_fermi_level_per_eV_per_atom_of_its_element": {"Ta 5d": 0.4, "Nb 4d": 0.49, "Rh 4d": 0.34}}, "ground_state": {"method": "r²SCAN", "program": "our DFT code", "energy_above_hull_meV_per_atom": 0, "magnetic_order": "none"}, "notes_on_the_results": {"notes": ["Within 1.5 eV of the Fermi level the density of states, per eV and atom and averaged over about 0.1 eV, is highest (1.55) at +0.45 eV. It stays above half of that from +0.23 to +1.23 eV. Within 1.5 eV of the Fermi level it is lowest (0.45) at −0.05 eV."]}, "run_times": {"this_property": ["Our DFT code, r²SCAN single point with density of states (8 atoms, 7×7×7 k-mesh, 13×13×13 k-mesh for the density of states): 34 s on 16 vCPUs (AMD EPYC)."]}}